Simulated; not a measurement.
{"formula": "Cu2V2O7", "space_group": "C2/c", "property": "effective masses", "method": {"name": "r²SCAN without spin–orbit coupling or phonons, as the bare bands' conductivity masses, averaged over each edge's carriers at 300 K", "program": "The DFT code and BoltzTraP2 26.3.1"}, "notes": ["A carrier's mass is the harmonic mean over directions.", "The distance to the next band is the least at one k-point, among the states within 0.1 eV of the edge.", "The moments are held in their order, which a real crystal may have lost at 300 K. Another order, even of nearly the same energy, can halve or double a heavy mass.", "Coordinates of k are in the reciprocal axes of the conventional cell.", "The remaining notes are on the crystal's structure and ground state.", "A crystal with this formula and space group has been made, but this one began from another, predicted structure, and needn't have the same arrangement of atoms.", "r²SCAN can choose the wrong magnetic order, or give one to a crystal that really has none."], "caution": "Some of these results are doubtful; see the notes after them.", "values": {"electron_mass_mₑ": 3.2, "electron_masses_by_direction_mₑ": {"along b": 1.6, "at 11° from [101]": 5.0, "at 17° from [10−1]": 8.7}, "electron_density_of_states_mass_mₑ": 3.6, "effective_density_of_conduction_states_at_300_K_per_cm3": 1.7e+20, "conduction_bottom_at": "Γ", "distance_to_the_next_conduction_band_of_its_spin_eV": 0.18, "hole_mass_mₑ": 1.7, "hole_masses_by_direction_mₑ": {"along c": 0.94, "along b": 1.6, "normal to the bc plane": 9.1}, "hole_density_of_states_mass_mₑ": 2.2, "effective_density_of_valence_states_at_300_K_per_cm3": 8e+19, "valence_top_at": "zone-boundary point k = (0, 1, 0.5)", "distance_to_the_next_valence_band_of_its_spin_eV": 0.14}, "structure": {"cell": {"a": 7.638, "b": 10.344, "c": 6.947, "beta": 104.21}, "sites": [["Cu", "8f", 0.2185, 0.0156, 0.0455], ["V", "8f", 0.2112, 0.2437, 0.7045], ["O", "4e", 0, 0.7113, 0.25], ["O", "8f", 0.1387, 0.1774, 0.1231], ["O", "8f", 0.1872, 0.3509, 0.4875], ["O", "8f", 0.2106, 0.0754, 0.7846]], "relaxed_in": "r²SCAN", "starting_structure": "a calculated one from the Alexandria database"}, "ground_state": {"method": "r²SCAN", "program": "dft", "energy_above_hull_meV_per_atom": 54, "magnetic_order": "antiferromagnetic"}, "notes_on_the_results": {"notes": ["The gap of these bands, 0.96 eV, is well under HSE06's, 2.77, but HSE06 can overstate the gaps of such compounds, so either may be the nearer.", "The remaining notes are on the crystal's structure and ground state.", "The crystal lies 54 meV per atom above another structure of this formula, a measured one (COD 9009357) in space group C2/c too but with its atoms arranged differently.", "Without a U, the gap in r²SCAN of a compound with moments on an open d shell can be several times too narrow."], "on_the_method": {"known_error": "We have no test on magnets or on bands as narrow as its electrons', whose masses depend strongly on the functional, and whose real carriers often hop as small polarons."}}, "run_times": {"this_property": ["r²SCAN single point with band energies, 5 runs (22 atoms, 160 k-points, spin-polarised): from 49 s (bands at 63 k-points) to 2.2 min (bands at 320 k-points) on 16 vCPUs (AMD EPYC), summing to 8.2 min.", "BoltzTraP2, band interpolation and Boltzmann transport (22 atoms, 8 bands, 512 irreducible k-points): 8 s on 4 vCPUs (Intel Xeon).", "Together these used 2.2 vCPU-hours."]}}